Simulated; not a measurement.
{"formula": "La3AgSiS7", "space_group": "P6_3", "property": "Seebeck coefficient against doping and temperature", "of": {"carriers": "holes"}, "method": {"name": "Boltzmann equation at a constant relaxation time, on HSE06's bands with spin–orbit coupling, as our own script fitted them to its levels and r²SCAN's", "program": "The DFT code and BoltzTraP2 26.3.1", "known_error": "In our only tests with gaps over 1 eV in r²SCAN, on three oxides and TiCoSb, whose gaps reach 2.2 eV, it fell short of all 14 measured coefficients, typically by a third. Our checks add no k-points between the lines that a note describes, so a value can occasionally be off by several times what they show, above all where many bands cross near an edge, as in a supercell."}, "notes": ["Each mass is that of one parabolic band with as many holes and the same conductivity or Seebeck coefficient.", "The values without an axis are for grains of all orientations side by side.", "While one sign of carrier conducts, the coefficient depends on how the relaxation time changes with energy, and not on its length. The second set of values has scattering in proportion to the density of states, which in doped crystals missed measurements by more, nearly always falling short, and sometimes had the wrong sign.", "The highest power factor is sought among the dopings of 10¹⁷ to 10²¹ per cm³ that give the coefficient the carriers' own sign, and leave the Fermi level within 0.5 eV of the gap.", "Doping only moves the Fermi level in the static crystal's bands, which is crude at 10²¹ per cm³. Phonon drag and polarons are left out, and whether the crystal can be so doped or so heated isn't calculated.", "The remaining notes are on the crystal's structure and ground state.", "r²SCAN puts Cu's and Ag's filled d levels too high, so such a compound's gap is typically 0.6 to 1.1 eV too narrow, and can close."], "values": {"net_doping_per_cm3": [1e+18, 1e+19, 1e+20, 1e+21], "seebeck_coefficient_microvolt_per_K": {"300 K": [582, 386, 212, 77], "600 K": [698, 500, 305, 124], "900 K": [747, 549, 352, 161]}, "seebeck_coefficient_with_scattering_by_density_of_states_microvolt_per_K": {"300 K": [473, 277, 96, 31], "600 K": [602, 404, 212, 64], "900 K": [672, 474, 278, 105]}, "seebeck_coefficient_by_axis_microvolt_per_K": {"a": {"300 K": [576, 380, 204, 65], "600 K": [685, 487, 292, 110], "900 K": [732, 534, 336, 144]}, "c": {"300 K": [null, null, 255, 118], "600 K": [744, 546, 350, 161], "900 K": [791, 592, 395, 201]}}, "conductivity_over_relaxation_time_1e18_per_ohm_m_s": {"300 K": [0.015, 0.15, 1.3, 8.0], "600 K": [0.0086, 0.086, 0.83, 6.3], "900 K": [0.0061, 0.061, 0.6, 5.0]}, "conductivity_over_relaxation_time_by_axis_1e18_per_ohm_m_s": {"a": {"300 K": [0.019, 0.19, 1.6, 9.3], "600 K": [0.01, 0.1, 0.97, 6.9], "900 K": [0.0068, 0.068, 0.66, 5.2]}, "c": {"300 K": [null, null, 0.6, 5.6], "600 K": [0.0055, 0.055, 0.54, 5.1], "900 K": [0.0048, 0.048, 0.48, 4.5]}}, "fermi_level_below_the_valence_band_top_eV": {"300 K": [-0.11, -0.05, 0.02, 0.12], "600 K": [-0.3, -0.18, -0.06, 0.09], "900 K": [-0.51, -0.33, -0.15, 0.05]}, "conductivity_mass_in_electron_masses": {"300 K": [1.9, 1.9, 2.2, 3.5], "600 K": [3.3, 3.3, 3.4, 4.5], "900 K": [4.6, 4.6, 4.7, 5.6]}, "seebeck_mass_in_electron_masses": {"300 K": [2.0, 2.0, 2.3, 2.7], "600 K": [2.4, 2.4, 2.5, 2.3], "900 K": [2.4, 2.4, 2.4, 2.3]}, "highest_power_factor_over_relaxation_time_1e10_W_per_m_K2_s": {"300 K": 6.9, "600 K": 11, "900 K": 13}, "doping_at_that_power_factor_per_cm3": {"300 K": 3e+20, "600 K": 5e+20, "900 K": 7e+20}, "seebeck_coefficient_at_that_power_factor_microvolt_per_K": {"300 K": 139, "600 K": 179, "900 K": 186}, "gap_of_these_bands_eV": 2.77}, "structure": {"cell": {"a": 10.497, "c": 5.817}, "sites": [["Ag", "2a", 0, 0, 0], ["La", "6c", 0.121, 0.3596, 0.0363], ["Si", "2b", "1/3", "2/3", 0.6251], ["S", "2b", "1/3", "2/3", 0.2638], ["S", "6c", 0.0868, 0.2637, 0.5243], ["S", "6c", 0.1194, 0.5935, 0.7659]], "relaxed_in": "r²SCAN", "starting_structure": "a measured one from the Crystallography Open Database"}, "ground_state": {"method": "r²SCAN", "program": "dft", "energy_above_hull_meV_per_atom": 0, "magnetic_order": "none"}, "notes_on_the_results": {"notes": ["The bands are r²SCAN's, corrected by a fit to HSE06's own levels at 34 k-points. Near the edges the fit misses a point that is left out of it by about 4 meV, on average.", "The bands have a gap of 2.77 eV, against a gap of 2.25 eV in r²SCAN with spin–orbit coupling. HSE06 places f bands only roughly, so these results would be unreliable if the narrow f bands of La lay near a band edge, which this calculation doesn't tell.", "Within 0.3 eV of their top, the valence bands have maxima at a point near k = (0, 0, 0.12) (2 valleys, in one spin–orbit branch), at Γ (one valley, in one spin–orbit branch, 0.04 eV lower), at Γ (one valley, 0.09 eV lower), at A (one valley, 0.13 eV lower) and further off at other points. Here k is in the reciprocal axes of the conventional cell. Valleys with a barrier of under 15 meV between them count as one. Where the coupling parts the spins, a valley that is named for a point may lie beside it. Where two bands cross, the interpolation can make the crossing look like a valley.", "The sums count the calculated bands' states within 1.2 eV of the band edges, with BoltzTraP2's limit on the Fermi function's argument (fd._FD_XMAX) set to 60. For the second set, our script finds the mean squared velocity at each energy in bins of 0.005 meV, on up to eight randomly shifted k-meshes.", "BoltzTraP2 interpolated the bands from 292 k-points that symmetry leaves distinct, and misses further points near the edges by about 3 meV. The crystal's lattice planes lie up to 9.1 Å apart, so each k-point near a band edge was put on a line of 16 across the zone, at right angles to those planes. As a check, the sums were repeated with lines of half as many, with other random shifts. That changes the given tables of Seebeck coefficients and conductivities by 5% or less, with a coefficient's size taken as at least 86 μV/K and at most 500. Any that it changes by over 5%, or doesn't give, is null, as is an axis's coefficient wherever its conductivity is. So is any mass or power factor that rests on one, or itself changes by over 10%, or whose best doping isn't settled."]}, "run_times": {"this_property": ["r²SCAN+SOC single point with band energies, 4 runs (24 atoms, 36 k-points): from 31 s (bands at 4 k-points) to 96 s (bands at 39 k-points) on 16 vCPUs (AMD EPYC), summing to 4.5 min.", "Gaussian-process model of a hybrid's correction to the bands, 3 runs: 1 to 2 s each on 4 vCPUs (AMD EPYC), summing to 4 s.", "HSE06+SOC single point with band energies, 5 runs (24 atoms, 12 k-points, bands at 6 k-points, light settings): 6.0 to 8.2 min each on 32 vCPUs (AMD EPYC), summing to 34 min.", "r²SCAN+SOC single point with band energies, 4 runs (24 atoms, 36 k-points): from 3.7 min (bands at 59 k-points) to 6.4 min (bands at 60 k-points) on 16 vCPUs (Intel Xeon), summing to 21 min.", "BoltzTraP2, band interpolation and Boltzmann transport, 2 runs (24 atoms, 32 bands): 22 s (292 irreducible k-points) and 31 s (92 irreducible k-points) on 4 vCPUs (AMD EPYC).", "BoltzTraP2, band interpolation and search for valleys (24 atoms, 32 bands, 59 irreducible k-points): 2 s on 4 vCPUs (AMD EPYC).", "Together these used 25 vCPU-hours."]}}